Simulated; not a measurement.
{"series": "Wet etching by H₃PO₄, with 3 further water molecules: MH–H with two M′H₃ groups", "what_changes": "the elements M and M′", "about": "These values are gathered from the members' own records, and the series may have further members that aren't given here. A pair of members is compared in the methods that have both. The methods disagree on it if two put it in opposite orders, each by more than any stated margin, and it's otherwise too close to tell if one is within that margin. Signs are counted likewise. A percentage is null where the mean size is within the margin. Agreement between methods doesn't show that they're right.", "quantities": [{"quantity": "the free-energy barrier at 25 °C, in kJ/mol, as the largest rise from the separate reactants, their complex or an intermediate", "methods_and_checks": ["Each cluster is a free molecule, whose name gives the bond that breaks after a dash, or as atoms 1 and 2 of its SMILES, and one step's rate isn't a film's etch rate. The functionals' values are def2-TZVPD single points by PySCF 2.15.1, in SMD water unless another continuum is named, on B3LYP-D4's structures, which a learned potential proposed, and with B3LYP-D4's vibrations. Any CCSD(T) is Psi4 1.11's DLPNO, with MP2's correction to the basis limit and ωB97M-V's solvation. The separate reactants are the cluster alone, and the etchant with its waters, each at 1 mol/L but for water, which is pure. Every method's barrier is along the path whose top is the lowest found by ωB97M-V, though it may start from a minimum beside that path, and every method's highest free energy is on that same path, which needn't be the lowest by the other methods. These calculations missed their check against measurements. ωB97M-V's barriers are 13 kJ/mol (17%) off on average for molecules in water, and order 49 of 53 clearly different pairs rightly, but its differences are about as far off as the measured ones are large. Against films' etch rates it's 27 kJ/mol (30%) off for Si, Ge and their compounds, and 44 (54%) too low for metals' oxides. It orders only 24 of 35 clear pairs of films rightly, and wrongly makes nitride faster than silica in dilute HF, and Ge slower than Si in H₂O₂."], "members": [{"member": "SiH(SiH₃)₂–H", "note": "Direct.", "ωB97M-V": 113.0, "PBE0-D3(BJ)": 103.8, "r²SCAN-D4": 99.7, "LC-ωPBE-D3(BJ)": 110.5, "CCSD(T)": 127.9, "ωB97M-V in C-PCM": 123.8}, {"member": "GeH(GeH₃)₂–H", "note": "Direct.", "ωB97M-V": 150.6, "PBE0-D3(BJ)": 144.2, "r²SCAN-D4": 137.1, "LC-ωPBE-D3(BJ)": 150.5, "ωB97M-V in C-PCM": 161.2}], "agreement": {"margin": 4.0, "all methods": {"on_each_member's_sign": {"agree": 2, "disagree": 0}, "on_each_pair's_order": {"agree": 1, "disagree": 0}}, "PBE0-D3(BJ) against ωB97M-V": {"on_each_member's_sign": {"agree": 2, "disagree": 0}, "on_each_pair's_order": {"agree": 1, "disagree": 0}, "mean_difference": -7.8, "mean_absolute_difference_as_percent_of_the_mean_size": 5.9, "mean_absolute_difference_in_changes_between_members_as_percent_of_their_mean_size": 7.4}, "r²SCAN-D4 against ωB97M-V": {"on_each_member's_sign": {"agree": 2, "disagree": 0}, "on_each_pair's_order": {"agree": 1, "disagree": 0}, "mean_difference": -13.4, "mean_absolute_difference_as_percent_of_the_mean_size": 10.2, "mean_absolute_difference_in_changes_between_members_as_percent_of_their_mean_size": 0.5}, "LC-ωPBE-D3(BJ) against ωB97M-V": {"on_each_member's_sign": {"agree": 2, "disagree": 0}, "on_each_pair's_order": {"agree": 1, "disagree": 0}, "mean_difference": -1.3, "mean_absolute_difference_as_percent_of_the_mean_size": 1.0, "mean_absolute_difference_in_changes_between_members_as_percent_of_their_mean_size": 6.4}, "ωB97M-V in C-PCM against ωB97M-V": {"on_each_member's_sign": {"agree": 2, "disagree": 0}, "on_each_pair's_order": {"agree": 1, "disagree": 0}, "mean_difference": 10.7, "mean_absolute_difference_as_percent_of_the_mean_size": 8.1, "mean_absolute_difference_in_changes_between_members_as_percent_of_their_mean_size": 0.5}}}, {"quantity": "the path's highest free energy above the separate reactants at 25 °C, in kJ/mol", "methods_and_checks": ["Each cluster is a free molecule, whose name gives the bond that breaks after a dash, or as atoms 1 and 2 of its SMILES, and one step's rate isn't a film's etch rate. The functionals' values are def2-TZVPD single points by PySCF 2.15.1, in SMD water unless another continuum is named, on B3LYP-D4's structures, which a learned potential proposed, and with B3LYP-D4's vibrations. Any CCSD(T) is Psi4 1.11's DLPNO, with MP2's correction to the basis limit and ωB97M-V's solvation. The separate reactants are the cluster alone, and the etchant with its waters, each at 1 mol/L but for water, which is pure. Every method's barrier is along the path whose top is the lowest found by ωB97M-V, though it may start from a minimum beside that path, and every method's highest free energy is on that same path, which needn't be the lowest by the other methods. These calculations missed their check against measurements. ωB97M-V's barriers are 13 kJ/mol (17%) off on average for molecules in water, and order 49 of 53 clearly different pairs rightly, but its differences are about as far off as the measured ones are large. Against films' etch rates it's 27 kJ/mol (30%) off for Si, Ge and their compounds, and 44 (54%) too low for metals' oxides. It orders only 24 of 35 clear pairs of films rightly, and wrongly makes nitride faster than silica in dilute HF, and Ge slower than Si in H₂O₂."], "members": [{"member": "SiH(SiH₃)₂–H", "ωB97M-V": 113.0, "PBE0-D3(BJ)": 103.8, "r²SCAN-D4": 99.7, "LC-ωPBE-D3(BJ)": 110.5, "CCSD(T)": 127.9, "ωB97M-V in C-PCM": 123.8}, {"member": "GeH(GeH₃)₂–H", "ωB97M-V": 150.6, "PBE0-D3(BJ)": 144.2, "r²SCAN-D4": 137.1, "LC-ωPBE-D3(BJ)": 150.5, "ωB97M-V in C-PCM": 161.2}], "agreement": {"margin": 4.0, "all methods": {"on_each_member's_sign": {"agree": 2, "disagree": 0}, "on_each_pair's_order": {"agree": 1, "disagree": 0}}, "PBE0-D3(BJ) against ωB97M-V": {"on_each_member's_sign": {"agree": 2, "disagree": 0}, "on_each_pair's_order": {"agree": 1, "disagree": 0}, "mean_difference": -7.8, "mean_absolute_difference_as_percent_of_the_mean_size": 5.9, "mean_absolute_difference_in_changes_between_members_as_percent_of_their_mean_size": 7.4}, "r²SCAN-D4 against ωB97M-V": {"on_each_member's_sign": {"agree": 2, "disagree": 0}, "on_each_pair's_order": {"agree": 1, "disagree": 0}, "mean_difference": -13.4, "mean_absolute_difference_as_percent_of_the_mean_size": 10.2, "mean_absolute_difference_in_changes_between_members_as_percent_of_their_mean_size": 0.5}, "LC-ωPBE-D3(BJ) against ωB97M-V": {"on_each_member's_sign": {"agree": 2, "disagree": 0}, "on_each_pair's_order": {"agree": 1, "disagree": 0}, "mean_difference": -1.3, "mean_absolute_difference_as_percent_of_the_mean_size": 1.0, "mean_absolute_difference_in_changes_between_members_as_percent_of_their_mean_size": 6.4}, "ωB97M-V in C-PCM against ωB97M-V": {"on_each_member's_sign": {"agree": 2, "disagree": 0}, "on_each_pair's_order": {"agree": 1, "disagree": 0}, "mean_difference": 10.7, "mean_absolute_difference_as_percent_of_the_mean_size": 8.1, "mean_absolute_difference_in_changes_between_members_as_percent_of_their_mean_size": 0.5}}}, {"quantity": "the free energy of the whole reaction with the neutral reagent, between separate molecules with no explicit water at 25 °C, in kJ/mol", "methods_and_checks": ["Each cluster is a free molecule, whose name gives the bond that breaks after a dash, or as atoms 1 and 2 of its SMILES, and one step's rate isn't a film's etch rate. The functionals' values are def2-TZVPD single points by PySCF 2.15.1, in SMD water unless another continuum is named, on B3LYP-D4's structures, which a learned potential proposed, and with B3LYP-D4's vibrations. Any CCSD(T) is Psi4 1.11's DLPNO, with MP2's correction to the basis limit and ωB97M-V's solvation. The separate reactants are the cluster alone, and the etchant with its waters, each at 1 mol/L but for water, which is pure.", "Against eight measured equilibria, ωB97M-V's net reactions are 28 kJ/mol (109%) too favourable for the four in which HF replaces a borate's OH, and 6 (47%) off on average for the rest."], "members": [{"member": "SiH(SiH₃)₂–H", "ωB97M-V": -39.3, "PBE0-D3(BJ)": -32.2, "r²SCAN-D4": -40.1, "LC-ωPBE-D3(BJ)": -39.2, "CCSD(T)": -38.8, "ωB97M-V in C-PCM": -44.3}, {"member": "GeH(GeH₃)₂–H", "ωB97M-V": -8.5, "PBE0-D3(BJ)": -2.0, "r²SCAN-D4": -7.6, "LC-ωPBE-D3(BJ)": -7.2, "CCSD(T)": -4.7, "ωB97M-V in C-PCM": 1.6}], "agreement": {"margin": 4.0, "all methods": {"on_each_member's_sign": {"agree": 1, "disagree": 0, "too_close_to_tell": 1}, "on_each_pair's_order": {"agree": 1, "disagree": 0}}, "PBE0-D3(BJ) against ωB97M-V": {"on_each_member's_sign": {"agree": 1, "disagree": 0, "too_close_to_tell": 1}, "on_each_pair's_order": {"agree": 1, "disagree": 0}, "mean_difference": 6.8, "mean_absolute_difference_as_percent_of_the_mean_size": 28.5, "mean_absolute_difference_in_changes_between_members_as_percent_of_their_mean_size": 1.9}, "r²SCAN-D4 against ωB97M-V": {"on_each_member's_sign": {"agree": 2, "disagree": 0}, "on_each_pair's_order": {"agree": 1, "disagree": 0}, "mean_difference": 0.05, "mean_absolute_difference_as_percent_of_the_mean_size": 3.6, "mean_absolute_difference_in_changes_between_members_as_percent_of_their_mean_size": 5.5}, "LC-ωPBE-D3(BJ) against ωB97M-V": {"on_each_member's_sign": {"agree": 2, "disagree": 0}, "on_each_pair's_order": {"agree": 1, "disagree": 0}, "mean_difference": 0.7, "mean_absolute_difference_as_percent_of_the_mean_size": 2.9, "mean_absolute_difference_in_changes_between_members_as_percent_of_their_mean_size": 3.9}, "CCSD(T) against ωB97M-V": {"on_each_member's_sign": {"agree": 2, "disagree": 0}, "on_each_pair's_order": {"agree": 1, "disagree": 0}, "mean_difference": 2.15, "mean_absolute_difference_as_percent_of_the_mean_size": 9.0, "mean_absolute_difference_in_changes_between_members_as_percent_of_their_mean_size": 10.7}, "ωB97M-V in C-PCM against ωB97M-V": {"on_each_member's_sign": {"agree": 1, "disagree": 0, "too_close_to_tell": 1}, "on_each_pair's_order": {"agree": 1, "disagree": 0}, "mean_difference": 2.55, "mean_absolute_difference_as_percent_of_the_mean_size": 31.6, "mean_absolute_difference_in_changes_between_members_as_percent_of_their_mean_size": 49.0}}}]}